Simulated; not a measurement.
{"formula": "Ca4Mn2Al2O11", "space_group": "Fmmm", "property": "effective masses", "method": {"name": "r²SCAN+U without spin–orbit coupling or phonons, as the bare bands' conductivity masses, averaged over each edge's carriers at 300 K", "program": "The DFT code and BoltzTraP2 26.3.1", "known_error": "We have no test on magnets, whose masses depend strongly on the functional and the U."}, "notes": ["A carrier's mass is the harmonic mean over directions.", "The distance to the next band is the least at one k-point, among the states within 0.1 eV of the edge.", "The moments are held in their order, which a real crystal may have lost at 300 K. Another order, even of nearly the same energy, can halve or double a heavy mass.", "Values are capped at 50 mₑ. A heavier mass is only rough, and the interpolation's noise can make it far too light.", "These masses can depend strongly on the U, and with the same U two codes differed by a quarter in one of our tests. Real carriers in such a crystal may hop as small polarons, which are left out.", "The remaining notes are on the crystal's structure and ground state.", "In our tests on oxides, the gap in r²SCAN with a U missed measured ones by 0.5 eV on average, and was about as often too wide as too narrow.", "r²SCAN+U can choose the wrong magnetic order, or give one to a crystal that really has none."], "caution": "Some of these results are doubtful; see the notes after them.", "values": {"electron_mass_mₑ": 0.59, "electron_masses_by_direction_mₑ": {"along a": 0.33, "along b": 0.49, "along c": "over 50"}, "electron_density_of_states_mass_mₑ": 1.6, "effective_density_of_conduction_states_at_300_K_per_cm3": 5.2e+19, "distance_to_the_next_conduction_band_of_its_spin_eV": 0.0, "hole_mass_mₑ": 1.5, "hole_masses_by_direction_mₑ": {"along b": 0.97, "along a": 0.99, "along c": "over 50"}, "hole_density_of_states_mass_mₑ": 2.0, "effective_density_of_valence_states_at_300_K_per_cm3": 7e+19, "distance_to_the_next_valence_band_of_its_spin_eV": 0.64}, "structure": {"cell": {"a": 7.452, "b": 7.592, "c": 29.238}, "sites": [["Ca", "16m", 0, 0.2216, 0.0711], ["Ca", "16m", 0, 0.2484, 0.1933], ["Mn", "16n", 0.2423, 0, 0.3754], ["Al", "8d", 0.25, 0, 0.25], ["Al", "8g", 0.3243, 0, 0], ["O", "8f", 0.25, 0.25, 0.25], ["O", "8h", 0, 0.3353, 0], ["O", "8i", 0, 0, 0.1316], ["O", "8i", 0, 0, 0.2411], ["O", "8i", 0, 0, 0.3927], ["O", "16j", 0.25, 0.25, 0.1215], ["O", "16n", 0.2013, 0, 0.3157], ["O", "16n", 0.2115, 0, 0.0524]], "relaxed_in": "r²SCAN+U (U = 1.7 eV on Mn)", "starting_structure": "a calculated one from the Materials Project"}, "ground_state": {"method": "r²SCAN+U", "program": "dft", "energy_above_hull_meV_per_atom": 43, "magnetic_order": "antiferromagnetic"}, "notes_on_the_results": {"notes": ["Electrons: 0.33 mₑ along a, 0.49 along b and 1900 along c, with a harmonic mean of 0.59. Their density-of-states mass, with all bands and valleys, is 1.62 mₑ. Two bands of one spin meet at the edge, to within 5 meV.", "Holes: 0.97 mₑ along b, 0.99 along a and over 100000 along c, with a harmonic mean of 1.47. Their density-of-states mass, with all bands and valleys, is 1.99 mₑ. At the edge's own wavevector, the next band of its spin lies 0.72 eV lower. Among the states within 0.1 eV of the edge, that vertical distance falls to about 0.64 eV.", "The gap of these bands, 0.12 eV, is well under HSE06's, 1.07, but HSE06 can overstate the gaps of such compounds, so either may be the nearer.", "The real crystal may be a metal, without these band edges.", "The magnetic cell is twice as large as the crystal's primitive cell. That folds the bands, so the next band can be the same one, brought from another wavevector.", "The remaining notes are on the crystal's structure and ground state.", "The crystal's relaxation began in space group C2/m with 38 atoms in the primitive cell, and ended within 0.03 Å of the higher symmetry of space group Fmmm."]}, "run_times": {"this_property": ["r²SCAN+U single point with band energies, 10 runs (76 atoms, 160 k-points, spin-polarised): from 2.4 min (bands at 29 k-points) to 19 min (bands at 160 k-points) on 16 vCPUs, summing to 96 min.", "BoltzTraP2, band interpolation and Boltzmann transport (76 atoms, 6 bands, 607 irreducible k-points): 10 s on 4 vCPUs (AMD EPYC).", "Together these used 26 vCPU-hours."]}}